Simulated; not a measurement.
{"formula": "YPd2Pt", "space_group": "P4/mmm", "property": "Bader charges", "method": {"name": "r²SCAN, with Bader's analysis of the density", "program": "our DFT code", "known_error": "In our tests on over 100 crystals, our DFT code's and VASP's mean charges of an element differed by 0.01 e in the median, and by about 0.3 e at most, in perchlorates, where our DFT code's match a calculation with all the electrons."}, "notes": ["A Bader charge is not an oxidation state: in a salt it's usually smaller, and in an alloy it also counts how the atoms share the space.", "Our own script averages the atoms' charges, and gives any maximum of the density on a bond between two like atoms of a non-metal or metalloid to those atoms.", "Electrons between the atoms, as in an electride, count as an atom's unless the density has a maximum there.", "The values leave out spin–orbit coupling."], "values": {"mean_charges_e": {"Y": 1.76, "Pd": -0.45, "Pt": -0.87}, "mean_basin_volumes_Å3": {"Y": 12.8, "Pd": 17.6, "Pt": 20.7}}, "structure": {"cell": {"a": 4.107, "c": 4.074}, "sites": [["Y", "1a", 0, 0, 0], ["Pd", "2e", 0, 0.5, 0.5], ["Pt", "1c", 0.5, 0.5, 0]], "relaxed_in": "r²SCAN", "starting_structure": "a calculated one from the Alexandria database"}, "ground_state": {"method": "r²SCAN", "program": "our DFT code", "energy_above_hull_meV_per_atom": 0, "magnetic_order": "none"}, "run_times": {"this_property": ["Our DFT code, r²SCAN single point with Bader charges (4 atoms, 3,136 k-points): 27 s on 4 vCPUs (AMD EPYC)."]}}